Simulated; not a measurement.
{"formula": "RbC4O3SF9", "space_group": "P2_1/c", "property": "effective masses", "method": {"name": "r²SCAN+rVV10 without spin–orbit coupling or phonons, as the bare bands' conductivity masses, averaged over each edge's carriers at 300 K", "program": "The DFT code and BoltzTraP2 26.3.1"}, "notes": ["The layers lie in the ab plane.", "A carrier's mass is the harmonic mean over directions.", "The distance to the next band is the least at one k-point, among the states within 0.1 eV of the edge.", "Values are capped at 50 mₑ. A heavier mass is only rough, and the interpolation's noise can make it far too light.", "Coordinates of k are in the reciprocal axes of the conventional cell.", "The remaining notes are on the crystal's structure and ground state.", "The gap of a halide in r²SCAN+rVV10 is typically 25 to 35% too narrow, by our tests."], "caution": "Some of these results are doubtful; see the notes after them.", "structure": {"cell": {"a": 4.917, "b": 5.778, "c": 32.759, "beta": 94.52}, "sites": [["Rb", "4e", 0.0822, 0.4619, 0.2122], ["C", "4e", 0.302, 0.2111, 0.5398], ["C", "4e", 0.296, 0.0752, 0.0685], ["C", "4e", 0.3901, 0.1287, 0.114], ["C", "4e", 0.4687, 0.5894, 0.6399], ["O", "4e", 0.1848, 0.5388, 0.7042], ["O", "4e", 0.3852, 0.248, 0.7878], ["O", "4e", 0.3871, 0.6746, 0.2965], ["S", "4e", 0.4714, 0.5435, 0.6961], ["F", "4e", 0.0387, 0.5043, 0.5666], ["F", "4e", 0.178, 0.0315, 0.5559], ["F", "4e", 0.1714, 0.2365, 0.0039], ["F", "4e", 0.1823, 0.2388, 0.1306], ["F", "4e", 0.2887, 0.7614, 0.6298], ["F", "4e", 0.282, 0.1601, 0.8688], ["F", "4e", 0.3938, 0.7278, 0.8847], ["F", "4e", 0.4417, 0.6534, 0.9662], ["F", "4e", 0.4591, 0.5877, 0.5541]], "relaxed_in": "r²SCAN+rVV10", "starting_structure": "a measured one from the Crystallography Open Database"}, "values": {"electron_mass_mₑ": 5.2, "electron_masses_by_direction_mₑ": {"along a": 3.3, "along b": 4.6, "normal to the ab plane": 18}, "electron_mass_within_layers_mₑ": 3.8, "electron_density_of_states_mass_mₑ": 5.7, "effective_density_of_conduction_states_at_300_K_per_cm3": 3.4e+20, "conduction_bottom_at": "zone-boundary point k = (0, 0.5, 0)", "distance_to_the_next_conduction_band_eV": 0.0, "hole_mass_mₑ": 4.6, "hole_masses_by_direction_mₑ": {"along a": 2.2, "along b": 5.0, "normal to the ab plane": "over 50"}, "hole_mass_within_layers_mₑ": 3.1, "hole_density_of_states_mass_mₑ": 4.4, "effective_density_of_valence_states_at_300_K_per_cm3": 2.3e+20, "valence_top_at": "zone-boundary point k = (0.5, 0, 0)", "distance_to_the_next_valence_band_eV": 0.0}, "ground_state": {"method": "r²SCAN+rVV10", "program": "dft", "energy_above_hull_meV_per_atom": 146, "magnetic_order": "none"}, "notes_on_the_results": {"notes": ["Two bands meet at the conduction bottom, to within 5 meV.", "Holes, whose edge lies at the zone-boundary point k = (0.5, 0, 0): 2.22 mₑ along a, 5.01 along b and over 100000 normal to the ab plane, with a harmonic mean of 4.61. Within the layers the mass runs from 2.22 mₑ along a to 5.01 along b, with a harmonic mean of 3.07. Their density-of-states mass, with all bands and valleys, is 4.41 mₑ. Two bands meet at the edge, to within 5 meV.", "The remaining notes are on the crystal's structure and ground state.", "Its volume ends 5% smaller than in the measured structure from which it began. The calculation leaves out thermal and zero-point expansion."], "on_the_method": {"known_error": "We have no test on bands as narrow as its electrons' and holes', whose masses depend strongly on the functional, and whose real carriers often hop as small polarons."}}, "run_times": {"this_property": ["r²SCAN+rVV10 single point with band energies, 6 runs (72 atoms, 18 k-points): from 17 s (bands at 20 k-points) to 7.0 min (bands at 320 k-points) on 16 vCPUs, summing to 13 min.", "BoltzTraP2, band interpolation and Boltzmann transport (72 atoms, 14 bands, 193 irreducible k-points): 7 s on 4 vCPUs (AMD EPYC).", "Together these used 3.6 vCPU-hours."]}}